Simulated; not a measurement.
{"series": "Core levels of the products of the adsorption of tBuCOOH on amorphous SiO₂", "what_changes": "how the surface is ended", "about": "These values are gathered from the members' own records, and the series may have further members that aren't given here. A pair of members is compared in the methods that have both. The methods disagree on it if two put it in opposite orders, each by more than any stated margin, and it's otherwise too close to tell if one is within that margin. Signs are counted likewise. A percentage is null where the mean size is within the margin. Agreement between methods doesn't show that they're right.", "quantities": [{"quantity": "O 1s binding energy from the clean face's vacuum level, in eV", "methods_and_checks": ["Plane-wave PAW DFT in VASP 6.6.1, as the difference of total energies with and without a core hole, corrected on a surface for the hole's periodic images. Each functional takes the same structure, which r²SCAN+rVV10 in our DFT code relaxed, mostly from a learned potential's proposal. Each element's binding energies are tied to one measured line, so the functionals' agreement on their size shows little, and it's their changes between members that test them. The runs have a frozen core, and on our test molecules r²SCAN's 2p shifts of Al, Si, P and S were on average 6 to 7% larger than all-electron PySCF's, by up to 0.6 eV, and some metals' were off by as large a share or more. A small shift whose initial- and final-state parts nearly cancel can be off by a larger one. A member with unlike atoms of an element gives the sort that its note names. Unless the quantity names an element, that atom can be of another element from one member to the next, as the one that binds comes first. Outside metals each face has its own zero, its vacuum level, so a change of binding energy between faces includes that of their potentials, and spectra wouldn't show it as it stands. Members can differ in their site and coverage, and their own records have the known errors."], "members": [{"member": "amorphous SiO₂ with 4.1 Si–CH₃ per nm²", "note": "1s of O in C5H10O2, bonded to C, and to Si of the surface; its sort is unchecked against measurements", "r²SCAN": 536.79, "HSE06": 536.76, "PBEsol": 536.84}, {"member": "amorphous SiO₂ with 2.1 OSiMe₃ and 2.1 OH per nm²", "note": "1s of O in C5H10O2, bonded to C, and to Si of the surface; its sort is unchecked against measurements", "r²SCAN": 536.35, "HSE06": 536.32, "PBEsol": 536.4}, {"member": "dried amorphous SiO₂, with strained, exposed Si and 1.4 free OH per nm²", "note": "1s of O in C5H9O2, bonded to C, and to Si of the surface; its sort is unchecked against measurements", "r²SCAN": 539.02, "HSE06": 539.04, "PBEsol": 539.03}], "agreement": {"margin": 0.1, "all methods": {"on_each_member's_sign": {"agree": 3, "disagree": 0}, "on_each_pair's_order": {"agree": 3, "disagree": 0}}, "HSE06 against r²SCAN": {"on_each_member's_sign": {"agree": 3, "disagree": 0}, "on_each_pair's_order": {"agree": 3, "disagree": 0}, "mean_difference": -0.0133, "mean_absolute_difference_as_percent_of_the_mean_size": 0.0, "mean_absolute_difference_in_changes_between_members_as_percent_of_their_mean_size": 1.9}, "PBEsol against r²SCAN": {"on_each_member's_sign": {"agree": 3, "disagree": 0}, "on_each_pair's_order": {"agree": 3, "disagree": 0}, "mean_difference": 0.0367, "mean_absolute_difference_as_percent_of_the_mean_size": 0.0, "mean_absolute_difference_in_changes_between_members_as_percent_of_their_mean_size": 1.5}}}, {"quantity": "shift from free tBuCOOH's O bonded to C, in eV", "methods_and_checks": ["Plane-wave PAW DFT in VASP 6.6.1, as the difference of total energies with and without a core hole, corrected on a surface for the hole's periodic images. Each functional takes the same structure, which r²SCAN+rVV10 in our DFT code relaxed, mostly from a learned potential's proposal. Each element's binding energies are tied to one measured line, so the functionals' agreement on their size shows little, and it's their changes between members that test them. The runs have a frozen core, and on our test molecules r²SCAN's 2p shifts of Al, Si, P and S were on average 6 to 7% larger than all-electron PySCF's, by up to 0.6 eV, and some metals' were off by as large a share or more. A small shift whose initial- and final-state parts nearly cancel can be off by a larger one. A member with unlike atoms of an element gives the sort that its note names. Unless the quantity names an element, that atom can be of another element from one member to the next, as the one that binds comes first. Outside metals each face has its own zero, its vacuum level, so a change of binding energy between faces includes that of their potentials, and spectra wouldn't show it as it stands. Members can differ in their site and coverage, and their own records have the known errors."], "members": [{"member": "amorphous SiO₂ with 4.1 Si–CH₃ per nm²", "note": "1s of O in C5H10O2, bonded to C, and to Si of the surface; counted from free tBuCOOH's O bonded to C; its sort is unchecked against measurements", "HSE06": -1.08, "PBEsol": -1.07}, {"member": "amorphous SiO₂ with 2.1 OSiMe₃ and 2.1 OH per nm²", "note": "1s of O in C5H10O2, bonded to C, and to Si of the surface; counted from free tBuCOOH's O bonded to C; its sort is unchecked against measurements", "HSE06": -1.52, "PBEsol": -1.52}, {"member": "dried amorphous SiO₂, with strained, exposed Si and 1.4 free OH per nm²", "note": "1s of O in C5H9O2, bonded to C, and to Si of the surface; counted from free tBuCOOH's O bonded to C; its sort is unchecked against measurements", "HSE06": 1.2, "PBEsol": 1.12}]}, {"quantity": "C 1s binding energy from the clean face's vacuum level, in eV", "methods_and_checks": ["Plane-wave PAW DFT in VASP 6.6.1, as the difference of total energies with and without a core hole, corrected on a surface for the hole's periodic images. Each functional takes the same structure, which r²SCAN+rVV10 in our DFT code relaxed, mostly from a learned potential's proposal. Each element's binding energies are tied to one measured line, so the functionals' agreement on their size shows little, and it's their changes between members that test them. The runs have a frozen core, and on our test molecules r²SCAN's 2p shifts of Al, Si, P and S were on average 6 to 7% larger than all-electron PySCF's, by up to 0.6 eV, and some metals' were off by as large a share or more. A small shift whose initial- and final-state parts nearly cancel can be off by a larger one. A member with unlike atoms of an element gives the sort that its note names. Unless the quantity names an element, that atom can be of another element from one member to the next, as the one that binds comes first. Outside metals each face has its own zero, its vacuum level, so a change of binding energy between faces includes that of their potentials, and spectra wouldn't show it as it stands. Members can differ in their site and coverage, and their own records have the known errors."], "members": [{"member": "amorphous SiO₂ with 4.1 Si–CH₃ per nm²", "note": "1s of C in C5H10O2, bonded to 2 O and C, and to C of the surface; its sort is unchecked against measurements", "r²SCAN": 292.78, "HSE06": 292.9, "PBEsol": 292.76}, {"member": "amorphous SiO₂ with 2.1 OSiMe₃ and 2.1 OH per nm²", "note": "1s of C in C5H10O2, bonded to 2 O and C, and to C of the surface; its sort is unchecked against measurements", "r²SCAN": 292.33, "HSE06": 292.45, "PBEsol": 292.31}, {"member": "dried amorphous SiO₂, with strained, exposed Si and 1.4 free OH per nm²", "note": "1s of C in C5H9O2, bonded to 2 O and C; its own record has a doubt; its sort is unchecked against measurements. Its energy was slow to settle, probably as electrons drifted into a level that the hole pulls down, so every functional's value may include some or all of that transfer.", "HSE06": 295.03, "PBEsol": 294.61}]}, {"quantity": "shift from free tBuCOOH's C bonded to 2 O and C, in eV", "methods_and_checks": ["Plane-wave PAW DFT in VASP 6.6.1, as the difference of total energies with and without a core hole, corrected on a surface for the hole's periodic images. Each functional takes the same structure, which r²SCAN+rVV10 in our DFT code relaxed, mostly from a learned potential's proposal. Each element's binding energies are tied to one measured line, so the functionals' agreement on their size shows little, and it's their changes between members that test them. The runs have a frozen core, and on our test molecules r²SCAN's 2p shifts of Al, Si, P and S were on average 6 to 7% larger than all-electron PySCF's, by up to 0.6 eV, and some metals' were off by as large a share or more. A small shift whose initial- and final-state parts nearly cancel can be off by a larger one. A member with unlike atoms of an element gives the sort that its note names. Unless the quantity names an element, that atom can be of another element from one member to the next, as the one that binds comes first. Outside metals each face has its own zero, its vacuum level, so a change of binding energy between faces includes that of their potentials, and spectra wouldn't show it as it stands. Members can differ in their site and coverage, and their own records have the known errors."], "members": [{"member": "amorphous SiO₂ with 4.1 Si–CH₃ per nm²", "note": "1s of C in C5H10O2, bonded to 2 O and C, and to C of the surface; counted from free tBuCOOH's C bonded to 2 O and C; its sort is unchecked against measurements", "r²SCAN": -1.81, "HSE06": -1.93, "PBEsol": -1.74}, {"member": "amorphous SiO₂ with 2.1 OSiMe₃ and 2.1 OH per nm²", "note": "1s of C in C5H10O2, bonded to 2 O and C, and to C of the surface; counted from free tBuCOOH's C bonded to 2 O and C; its sort is unchecked against measurements", "r²SCAN": -2.25, "HSE06": -2.37, "PBEsol": -2.19}, {"member": "dried amorphous SiO₂, with strained, exposed Si and 1.4 free OH per nm²", "note": "1s of C in C5H9O2, bonded to 2 O and C; counted from free tBuCOOH's C bonded to 2 O and C; its own record has a doubt; its sort is unchecked against measurements. Its energy was slow to settle, probably as electrons drifted into a level that the hole pulls down, so every functional's value may include some or all of that transfer.", "HSE06": 0.2, "PBEsol": 0.11}]}, {"quantity": "shift from free tBuCOOH's O bonded to H and C, in eV", "methods_and_checks": ["Plane-wave PAW DFT in VASP 6.6.1, as the difference of total energies with and without a core hole, corrected on a surface for the hole's periodic images. Each functional takes the same structure, which r²SCAN+rVV10 in our DFT code relaxed, mostly from a learned potential's proposal. Each element's binding energies are tied to one measured line, so the functionals' agreement on their size shows little, and it's their changes between members that test them. The runs have a frozen core, and on our test molecules r²SCAN's 2p shifts of Al, Si, P and S were on average 6 to 7% larger than all-electron PySCF's, by up to 0.6 eV, and some metals' were off by as large a share or more. A small shift whose initial- and final-state parts nearly cancel can be off by a larger one. A member with unlike atoms of an element gives the sort that its note names. Unless the quantity names an element, that atom can be of another element from one member to the next, as the one that binds comes first. Outside metals each face has its own zero, its vacuum level, so a change of binding energy between faces includes that of their potentials, and spectra wouldn't show it as it stands. Members can differ in their site and coverage, and their own records have the known errors."], "members": [{"member": "amorphous SiO₂ with 4.1 Si–CH₃ per nm²", "note": "1s of O in C5H10O2, bonded to H and C; counted from free tBuCOOH's O bonded to H and C; its sort is unchecked against measurements", "r²SCAN": -1.99, "HSE06": -2.02, "PBEsol": -2.0}, {"member": "amorphous SiO₂ with 2.1 OSiMe₃ and 2.1 OH per nm²", "note": "1s of O in C5H10O2, bonded to H and C; counted from free tBuCOOH's O bonded to H and C; its sort is unchecked against measurements", "r²SCAN": -2.72, "HSE06": -2.74, "PBEsol": -2.74}], "agreement": {"margin": 0.1, "all methods": {"on_each_member's_sign": {"agree": 2, "disagree": 0}, "on_each_pair's_order": {"agree": 1, "disagree": 0}}, "HSE06 against r²SCAN": {"on_each_member's_sign": {"agree": 2, "disagree": 0}, "on_each_pair's_order": {"agree": 1, "disagree": 0}, "mean_difference": -0.025, "mean_absolute_difference_as_percent_of_the_mean_size": 1.1, "mean_absolute_difference_in_changes_between_members_as_percent_of_their_mean_size": 1.4}, "PBEsol against r²SCAN": {"on_each_member's_sign": {"agree": 2, "disagree": 0}, "on_each_pair's_order": {"agree": 1, "disagree": 0}, "mean_difference": -0.015, "mean_absolute_difference_as_percent_of_the_mean_size": 0.6, "mean_absolute_difference_in_changes_between_members_as_percent_of_their_mean_size": 1.4}}}, {"quantity": "shift from free tBuCOOH's C bonded to 4 C, in eV", "methods_and_checks": ["Plane-wave PAW DFT in VASP 6.6.1, as the difference of total energies with and without a core hole, corrected on a surface for the hole's periodic images. Each functional takes the same structure, which r²SCAN+rVV10 in our DFT code relaxed, mostly from a learned potential's proposal. Each element's binding energies are tied to one measured line, so the functionals' agreement on their size shows little, and it's their changes between members that test them. The runs have a frozen core, and on our test molecules r²SCAN's 2p shifts of Al, Si, P and S were on average 6 to 7% larger than all-electron PySCF's, by up to 0.6 eV, and some metals' were off by as large a share or more. A small shift whose initial- and final-state parts nearly cancel can be off by a larger one. A member with unlike atoms of an element gives the sort that its note names. Unless the quantity names an element, that atom can be of another element from one member to the next, as the one that binds comes first. Outside metals each face has its own zero, its vacuum level, so a change of binding energy between faces includes that of their potentials, and spectra wouldn't show it as it stands. Members can differ in their site and coverage, and their own records have the known errors."], "members": [{"member": "amorphous SiO₂ with 4.1 Si–CH₃ per nm²", "note": "1s of C in C5H10O2, bonded to 4 C; counted from free tBuCOOH's C bonded to 4 C; its sort is unchecked against measurements", "r²SCAN": -1.34, "HSE06": -1.37, "PBEsol": -1.36}, {"member": "amorphous SiO₂ with 2.1 OSiMe₃ and 2.1 OH per nm²", "note": "1s of C in C5H10O2, bonded to 4 C; counted from free tBuCOOH's C bonded to 4 C; its sort is unchecked against measurements", "r²SCAN": -1.64, "HSE06": -1.65, "PBEsol": -1.65}, {"member": "dried amorphous SiO₂, with strained, exposed Si and 1.4 free OH per nm²", "note": "1s of C in C5H9O2, bonded to 4 C; counted from free tBuCOOH's C bonded to 4 C; its sort is unchecked against measurements", "r²SCAN": 0.06, "HSE06": 0.07, "PBEsol": 0.03}], "agreement": {"margin": 0.1, "all methods": {"on_each_member's_sign": {"agree": 2, "disagree": 0, "too_close_to_tell": 1}, "on_each_pair's_order": {"agree": 3, "disagree": 0}}, "HSE06 against r²SCAN": {"on_each_member's_sign": {"agree": 2, "disagree": 0, "too_close_to_tell": 1}, "on_each_pair's_order": {"agree": 3, "disagree": 0}, "mean_difference": -0.01, "mean_absolute_difference_as_percent_of_the_mean_size": 1.6, "mean_absolute_difference_in_changes_between_members_as_percent_of_their_mean_size": 2.4}, "PBEsol against r²SCAN": {"on_each_member's_sign": {"agree": 2, "disagree": 0, "too_close_to_tell": 1}, "on_each_pair's_order": {"agree": 3, "disagree": 0}, "mean_difference": -0.02, "mean_absolute_difference_as_percent_of_the_mean_size": 2.0, "mean_absolute_difference_in_changes_between_members_as_percent_of_their_mean_size": 1.2}}}, {"quantity": "shift from free tBuCOOH's C bonded to 3 H and C, in eV", "methods_and_checks": ["Plane-wave PAW DFT in VASP 6.6.1, as the difference of total energies with and without a core hole, corrected on a surface for the hole's periodic images. Each functional takes the same structure, which r²SCAN+rVV10 in our DFT code relaxed, mostly from a learned potential's proposal. Each element's binding energies are tied to one measured line, so the functionals' agreement on their size shows little, and it's their changes between members that test them. The runs have a frozen core, and on our test molecules r²SCAN's 2p shifts of Al, Si, P and S were on average 6 to 7% larger than all-electron PySCF's, by up to 0.6 eV, and some metals' were off by as large a share or more. A small shift whose initial- and final-state parts nearly cancel can be off by a larger one. A member with unlike atoms of an element gives the sort that its note names. Unless the quantity names an element, that atom can be of another element from one member to the next, as the one that binds comes first. Outside metals each face has its own zero, its vacuum level, so a change of binding energy between faces includes that of their potentials, and spectra wouldn't show it as it stands. Members can differ in their site and coverage, and their own records have the known errors."], "members": [{"member": "amorphous SiO₂ with 4.1 Si–CH₃ per nm²", "note": "1s of C in C5H10O2, bonded to 3 H and C; counted from free tBuCOOH's C bonded to 3 H and C (the mean of 3 such atoms, at 290.60 eV in r²SCAN, which lie from 290.44 to 290.69); its sort is unchecked against measurements", "r²SCAN": -1.14, "HSE06": -1.16, "PBEsol": -1.18}, {"member": "amorphous SiO₂ with 2.1 OSiMe₃ and 2.1 OH per nm²", "note": "1s of C in C5H10O2, bonded to 3 H and C; counted from free tBuCOOH's C bonded to 3 H and C (the mean of 3 such atoms, at 290.60 eV in r²SCAN, which lie from 290.44 to 290.69); its sort is unchecked against measurements", "r²SCAN": -1.28, "HSE06": -1.29, "PBEsol": -1.3}, {"member": "dried amorphous SiO₂, with strained, exposed Si and 1.4 free OH per nm²", "note": "1s of C in C5H9O2, bonded to 3 H and C; counted from free tBuCOOH's C bonded to 3 H and C (the mean of 3 such atoms, at 290.60 eV in r²SCAN, which lie from 290.44 to 290.69); its sort is unchecked against measurements", "r²SCAN": 0.11, "HSE06": 0.11, "PBEsol": 0.08}], "agreement": {"margin": 0.1, "all methods": {"on_each_member's_sign": {"agree": 2, "disagree": 0, "too_close_to_tell": 1}, "on_each_pair's_order": {"agree": 3, "disagree": 0}}, "HSE06 against r²SCAN": {"on_each_member's_sign": {"agree": 3, "disagree": 0}, "on_each_pair's_order": {"agree": 3, "disagree": 0}, "mean_difference": -0.01, "mean_absolute_difference_as_percent_of_the_mean_size": 1.2, "mean_absolute_difference_in_changes_between_members_as_percent_of_their_mean_size": 1.4}, "PBEsol against r²SCAN": {"on_each_member's_sign": {"agree": 2, "disagree": 0, "too_close_to_tell": 1}, "on_each_pair's_order": {"agree": 3, "disagree": 0}, "mean_difference": -0.03, "mean_absolute_difference_as_percent_of_the_mean_size": 3.6, "mean_absolute_difference_in_changes_between_members_as_percent_of_their_mean_size": 1.4}}}, {"quantity": "shift from the substrate's own line, of a surface atom that the species has changed, in eV", "methods_and_checks": ["Plane-wave PAW DFT in VASP 6.6.1, as the difference of total energies with and without a core hole, corrected on a surface for the hole's periodic images. Each functional takes the same structure, which r²SCAN+rVV10 in our DFT code relaxed, mostly from a learned potential's proposal. Each element's binding energies are tied to one measured line, so the functionals' agreement on their size shows little, and it's their changes between members that test them. The runs have a frozen core, and on our test molecules r²SCAN's 2p shifts of Al, Si, P and S were on average 6 to 7% larger than all-electron PySCF's, by up to 0.6 eV, and some metals' were off by as large a share or more. A small shift whose initial- and final-state parts nearly cancel can be off by a larger one. A member with unlike atoms of an element gives the sort that its note names. Unless the quantity names an element, that atom can be of another element from one member to the next, as the one that binds comes first. Outside metals each face has its own zero, its vacuum level, so a change of binding energy between faces includes that of their potentials, and spectra wouldn't show it as it stands. Members can differ in their site and coverage, and their own records have the known errors."], "members": [{"member": "amorphous SiO₂ with 4.1 Si–CH₃ per nm²", "note": "2p3/2 of surface Si bonded to 2 O and C, and to O of the species; its sort is unchecked against measurements", "r²SCAN": -1.08, "HSE06": -1.07, "PBEsol": -0.99}, {"member": "amorphous SiO₂ with 2.1 OSiMe₃ and 2.1 OH per nm²", "note": "2p3/2 of surface Si bonded to O and 2 C, and to O of the species; its sort is unchecked against measurements", "r²SCAN": -2.26, "HSE06": -2.27, "PBEsol": -2.13}, {"member": "dried amorphous SiO₂, with strained, exposed Si and 1.4 free OH per nm²", "note": "2p3/2 of surface Si bonded to 3 O, and to O of the species; its sort is unchecked against measurements", "r²SCAN": 0.3, "HSE06": 0.32, "PBEsol": 0.29}], "agreement": {"margin": 0.1, "all methods": {"on_each_member's_sign": {"agree": 3, "disagree": 0}, "on_each_pair's_order": {"agree": 3, "disagree": 0}}, "HSE06 against r²SCAN": {"on_each_member's_sign": {"agree": 3, "disagree": 0}, "on_each_pair's_order": {"agree": 3, "disagree": 0}, "mean_difference": 0.00667, "mean_absolute_difference_as_percent_of_the_mean_size": 1.1, "mean_absolute_difference_in_changes_between_members_as_percent_of_their_mean_size": 1.2}, "PBEsol against r²SCAN": {"on_each_member's_sign": {"agree": 3, "disagree": 0}, "on_each_pair's_order": {"agree": 3, "disagree": 0}, "mean_difference": 0.07, "mean_absolute_difference_as_percent_of_the_mean_size": 6.3, "mean_absolute_difference_in_changes_between_members_as_percent_of_their_mean_size": 5.5}}}]}